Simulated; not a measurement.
{"formula": "MoPd12Zn3", "space_group": "P4/mmm", "property": "electric field gradients and quadrupole couplings", "method": {"name": "r²SCAN", "program": "our DFT code", "known_error": "In our tests on 74 crystals, 83 quadrupole couplings of various elements lay typically 10% from the measured ones, and within 25% four times in five, though small ones can be far off."}, "notes": ["The gradients are for atoms at rest. Vzz is the tensor's principal value of largest size. A coupling is the size of eQVzz/h, for the isotope's tabulated quadrupole moment Q (Stone, IAEA, INDC(NDS)-0833, 2021). A site's number counts its element's sites in the structure's order."], "caution": "Some of these results are doubtful; see the notes after them.", "structure": {"cell": {"a": 3.865, "c": 15.653}, "sites": [["Mo", "1a", 0, 0, 0], ["Pd", "1c", 0.5, 0.5, 0], ["Pd", "1d", 0.5, 0.5, 0.5], ["Pd", "2h", 0.5, 0.5, 0.2485], ["Pd", "4i", 0, 0.5, 0.1224], ["Pd", "4i", 0, 0.5, 0.3753], ["Zn", "1b", 0, 0, 0.5], ["Zn", "2g", 0, 0, 0.2544]], "relaxed_in": "r²SCAN", "starting_structure": "a calculated one from the Alexandria database"}, "values": {"sites": {"Mo": {"Vzz_1e21_V_per_m2": 2.91, "asymmetry": 0.0, "isotope": "95Mo", "quadrupole_coupling_size_MHz": 1.55, "highest_NQR_line_MHz": 0.465}, "Pd1": {"Vzz_1e21_V_per_m2": -7.84, "asymmetry": 0.0, "isotope": "105Pd", "quadrupole_coupling_size_MHz": 125, "highest_NQR_line_MHz": 37.6}, "Pd2": {"Vzz_1e21_V_per_m2": -1.21, "asymmetry": 0.0, "isotope": "105Pd", "quadrupole_coupling_size_MHz": 19.3, "highest_NQR_line_MHz": 5.8}, "Pd3": {"Vzz_1e21_V_per_m2": -2.66, "asymmetry": 0.0, "isotope": "105Pd", "quadrupole_coupling_size_MHz": 42.5, "highest_NQR_line_MHz": 12.7}, "Pd4": {"Vzz_1e21_V_per_m2": -6.65, "asymmetry": 0.19, "isotope": "105Pd", "quadrupole_coupling_size_MHz": 106, "highest_NQR_line_MHz": 31.6}, "Pd5": {"Vzz_1e21_V_per_m2": 1.13, "asymmetry": 0.37, "isotope": "105Pd", "quadrupole_coupling_size_MHz": 18.0, "highest_NQR_line_MHz": 5.26}, "Zn1": {"Vzz_1e21_V_per_m2": -0.17, "asymmetry": 0.0, "Vzz_axis": "along c", "isotope": "67Zn", "quadrupole_coupling_size_MHz": 0.509, "highest_NQR_line_MHz": 0.153}, "Zn2": {"Vzz_1e21_V_per_m2": 0.44, "asymmetry": 0.0, "Vzz_axis": "along c", "isotope": "67Zn", "quadrupole_coupling_size_MHz": 1.3, "highest_NQR_line_MHz": 0.391}}}, "ground_state": {"method": "r²SCAN", "program": "our DFT code", "energy_above_hull_meV_per_atom": 43, "magnetic_order": "none"}, "notes_on_the_results": {"notes": ["At Zn1, a coarser mesh of k-points changes the gradient by 9%.", "The gradient at Pd1, Pd2, Pd3, Pd4 and Pd5 is what is left of large parts that cancel. In our repeats of gradients over 0.3 × 10²¹ V/m² that passed our other checks, our DFT code's and VASP's sizes differed by over a quarter at 3 of 36 sites of Pd and 12 of 55 of Pt.", "At Mo, Pd1, Pd2, Pd3, Pd4 and Pd5, a coarser mesh of k-points may change the gradient by up to a quarter, or by 0.04 × 10²¹ V/m² where it is small."]}, "run_times": {"this_property": ["Our DFT code, r²SCAN single point with electric field gradients (16 atoms, 864 k-points): 28 s on 16 vCPUs (Intel Xeon).", "Our DFT code, r²SCAN single point with electric field gradients (16 atoms, 392 k-points): 61 s on 4 vCPUs (Intel Xeon).", "Together these used 12 vCPU-minutes."]}}